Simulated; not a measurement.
{"formula": "AgAlSi2O6", "space_group": "C2/c", "property": "core-level shift in X-ray photoemission", "of": {"line": "O 1s", "reference": "IrO₂, in space group 136"}, "method": {"name": "r²SCAN without spin–orbit coupling, with a core electron taken out of one atom in a supercell of 60 atoms, and the valence electrons relaxed (ΔSCF). Our own script subtracts the reference crystal's result", "program": "VASP 6.6.1, with our DFT code and pydefect 0.10.1 for a charged supercell's images", "known_error": "In our tests on 16 lines of oxides with a gap, 11 shifts were 0.4 to 1.5 eV above the measured ones, by 1.1 on average, and the others, which were Ti's and those of the narrow-gap Bi₂O₂Se, were up to 0.8 below them."}, "notes": ["The hole leaves the supercell charged. The screening part includes a correction of +0.82 eV for its periodic images, with the electrons' permittivity of 2.7 to 2.8 that our DFT code gives in r²SCAN.", "Counted from the valence band's top, as the known error's measurements of such crystals are too, a shift tells as much of that top as of the atom's charge. Counted from the Fermi level, as most spectra are, the line would lie higher by up to that top's real distance from the conduction band. The top is r²SCAN's, whose error differs between kinds of state, so a small shift between two crystals with unlike tops may be the functional's.", "The sites of O are numbered as the structure lists them, and a value without a site is the mean over its atoms.", "A positive shift is a higher binding energy than the reference's. The initial-state part is from the level's depth in the ground state, and the screening part is positive where the hole is screened less well than in the reference. Satellites, vibrations and surfaces are left out.", "The level's depth is from the crystal's own cell, and the screening part from two runs of the supercell with the same settings, with the hole and without. There the hole's atom is a species of its own, and the others may have softer PAW files.", "The reference was calculated at its measured structure.", "The remaining notes are on the crystal's structure and ground state.", "r²SCAN puts Cu's and Ag's filled d levels too high, so such a compound's gap is typically 0.8 to 1.5 eV too narrow, and can close."], "values": {"binding_energy_from_the_valence_band_top_eV": 530.38, "binding_energy_shift_eV": 0.38, "initial_state_part_eV": -2.53, "screening_part_eV": 2.91, "binding_energy_from_the_valence_band_top_by_site_eV": {"O1": 530.0, "O2": 530.36, "O3": 530.77}, "binding_energy_shift_by_site_eV": {"O1": 0.0, "O2": 0.36, "O3": 0.77}, "initial_state_part_by_site_eV": {"O1": -2.99, "O2": -2.28, "O3": -2.32}, "screening_part_by_site_eV": {"O1": 2.98, "O2": 2.63, "O3": 3.1}, "counted_from": "the valence band's top", "reference_counted_from": "the Fermi level"}, "structure": {"cell": {"a": 9.943, "b": 10.891, "c": 5.254, "beta": 113.27}, "sites": [["Ag", "4e", 0, 0.093, 0.25], ["Al", "4e", 0, 0.7737, 0.25], ["Si", "8f", 0.2013, 0.4184, 0.1791], ["O", "8f", 0.0925, 0.3061, 0.0517], ["O", "8f", 0.1272, 0.125, 0.7018], ["O", "8f", 0.1775, 0.4773, 0.4426]], "relaxed_in": "r²SCAN", "starting_structure": "a calculated one from the Alexandria database"}, "ground_state": {"method": "r²SCAN", "program": "our DFT code", "energy_above_hull_meV_per_atom": 45, "magnetic_order": "none"}, "run_times": {"this_property": ["Our DFT code, r²SCAN DFPT permittivity and Born charges with their ground state (20 atoms, 80 k-points, further k-points of its own for the field's response): 33 s on 16 vCPUs (Intel Xeon).", "pydefect, image-charge correction: 2 s on 4 vCPUs (AMD EPYC).", "Its runs, timed or not, include those on its reference."]}}